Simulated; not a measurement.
{"formula": "AgMnZrS4", "space_group": "Imma", "property": "band gap", "method": {"name": "HSE06, without phonons or spin–orbit coupling", "program": "dft", "known_error": "In our tests on 44 magnetic insulators of 3d metals, HSE06 missed the measured gap, mostly an edge of absorption, by 0.7 eV on average, and was usually too wide."}, "notes": ["HSE06 can hold up moments and open a false gap in a compound that is really a metal, as many with one d electron or a mixed valence are.", "Coordinates of k are in the reciprocal axes of the conventional cell.", "The remaining notes are on the crystal's structure and ground state.", "r²SCAN can choose the wrong magnetic order, or give one to a crystal that really has none."], "caution": "The crystal's structure or ground state is in some doubt; see the notes after the results.", "structure": {"cell": {"a": 7.194, "b": 7.398, "c": 11.075}, "sites": [["Ag", "4e", 0, 0.25, 0.6454], ["Mn", "4c", 0.25, 0.25, 0.25], ["Zr", "4a", 0, 0, 0], ["S", "8h", 0, 0.0352, 0.2368], ["S", "8i", 0.2416, 0.25, 0.0063]], "relaxed_in": "r²SCAN", "starting_structure": "a calculated one from the Alexandria database"}, "values": {"band_gap_eV": 0.61, "gap_type": "indirect", "valence_top_at": "Γ", "conduction_bottom_at": "zone-boundary point k = (0.5, 0, 0.5)", "least_direct_gap_eV": 0.93, "least_direct_gap_at": "Γ"}, "ground_state": {"method": "r²SCAN", "program": "dft", "energy_above_hull_meV_per_atom": 18, "band_gap_eV": 0.13, "magnetic_order": "antiferromagnetic"}, "notes_on_the_results": {"notes": ["The remaining notes are on the crystal's structure and ground state.", "Calculated moments can open a gap as narrow as this crystal's in one that is really a metal, as r²SCAN's do in TaSe₂, though a real gap may also be wider."]}, "run_times": {"this_property": ["HSE06 single point with band energies, 2 runs (14 atoms, 3×3×3 k-mesh, spin-polarised): 54 s (bands at 8 k-points) and 55 s (bands at 4 k-points) on 16 vCPUs (AMD EPYC).", "PBEsol+U single point, 2 runs (14 atoms, 2×2×2 k-mesh, spin-polarised): 8 to 9 s each on 4 vCPUs (AMD EPYC).", "PBEsol+U search for the lowest filling of the orbitals (14 atoms, 2×2×2 k-mesh, spin-polarised, light settings): 8 s on 4 vCPUs (AMD EPYC).", "HSE06 single point with band energies (14 atoms, 3×3×3 k-mesh, bands at 9 k-points, spin-polarised): 5.2 min on 16 vCPUs (AMD EPYC).", "Together these used 1.9 vCPU-hours."]}}